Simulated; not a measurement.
{"formula": "KTlPu2Cl8", "space_group": "P2/m", "property": "magnetic ground state among collinear orders", "method": {"name": "r²SCAN+rVV10", "program": "dft", "known_error": "On compounds of Ce, Yb and the actinides in our tests, it told rightly whether a magnet has a net moment or is an antiferromagnet in 29 of 41, and gave moments to 30 of 43 that have no magnetic order."}, "notes": ["The moments are spins alone, and a site's is that within a sphere whose radius is about 0.4 of its atom's shortest bond.", "A partly filled 5f shell has several states in r²SCAN, and a calculation can end in one that is up to 0.1 eV per atom above the lowest, with another gap and another ranking of the magnetic orders.", "The moments on plutonium are the spins alone, without the orbital moment, which opposes the spin and is usually as large or larger. The real moments on plutonium, and their order, may be quite different, or they may vanish. With five 5f electrons plutonium's real moment is about 1 μB at most, and with six it is zero, so a larger spin here doesn't mean a larger real moment."], "caution": "Some of these results are doubtful; see the notes after them.", "values": {"magnetic_order": "ferromagnetic", "kind_of_order_is_decided_in_this_method": false, "net_moment_μB_per_formula_unit": 10.0, "magnetisation_T": 0.35, "site_moments_μB": {"Pu": 4.79}, "list_of_orders_from_another_structure_or_filling": [{"order": "parallel spins", "energy_meV_per_magnetic_atom": 0}, {"order": "spins opposed in none of the Pu–Pu pairs at 4.73 Å, none at 4.77 Å and all at 7.40 Å", "energy_meV_per_magnetic_atom": 0.1}, {"order": "spins opposed in none of the Pu–Pu pairs at 4.73 Å, 1/3 at 4.77 Å and all at 7.40 Å", "energy_meV_per_magnetic_atom": 0.2}, {"order": "spins opposed in all of the Pu–Pu pairs at 4.73 Å, 1/3 at 4.77 Å and none at 7.40 Å", "energy_meV_per_magnetic_atom": 0.4}]}, "structure": {"cell": {"a": 4.743, "b": 9.552, "c": 7.392, "beta": 90.94}, "sites": [["K", "1a", 0, 0, 0], ["Tl", "1b", 0, 0.5, 0], ["Pu", "2l", 0.5, 0.2489, 0.5], ["Cl", "2m", 0.4931, 0, 0.7193], ["Cl", "2n", 0.4923, 0.5, 0.715], ["Cl", "4o", 0.0021, 0.2477, 0.2814]], "relaxed_in": "r²SCAN+rVV10", "starting_structure": "a calculated one from the Alexandria database"}, "ground_state": {"method": "r²SCAN+rVV10", "program": "dft", "energy_above_hull_meV_per_atom": 50}, "notes_on_the_results": {"notes": ["Opposed spins lay about as low or lower in the rougher runs, and that order may not have been relaxed in the structure by which parallel spins then gained, so the kind of order isn't decided.", "By their coarse meshes of k-points, the list's energies can be several meV off.", "The runs in the list of orders had another structure, spin state or filling of the orbitals than the ground state, so their energies don't measure the coupling of its spins.", "The crystal's relaxation moved far from the starting structure.", "This is the lowest state found from 28 collinear starts. The list's distances and energies, per Pu, are from rougher runs with fewer k-points, on one structure close to the final one. With the two compared states relaxed and with the full k-points, the best other state (spins opposed in all of the pairs at 4.73 Å, 1/3 at 4.77 Å and none at 7.40 Å) lies 8.4 meV per Pu higher. The list leaves out further states, from +1.6 up.", "Parallel spins gain 323 meV per Pu in another structure, to which an opposed order led. Much of that gain may come from another filling of the f orbitals, and not from the atoms' moves.", "Another order, which lay 1.6 meV per Pu above parallel spins in the rougher runs, has no final run on this state's structure. So their lead may be smaller.", "r²SCAN puts the filled 5f levels of plutonium too high and the empty ones too low, so the real gap may be much wider than r²SCAN's, as it was by 1.5 to 2 eV in our tests of three dioxides. The ground state leaves out spin–orbit coupling, which may narrow or close its gap.", "Its bands and formation energy have no values with spin–orbit coupling, since the further runs for that didn't find the crystal's gap again, even without the coupling.", "The sizes of their spin moments in μB with the coupling, and in brackets without it, are: Pu 4.62 (4.79), net 9.70 (10.00) per formula unit."]}}